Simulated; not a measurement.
{"formula": "InP", "space_group": "F-43m", "property": "the elastic constants, and the bulk, shear and Young's moduli", "method": {"name": "small strains, starting from the crystal as relaxed in RPBE", "program": "our DFT code", "run_in": "RPBE", "as_run": ["Our DFT code strained the relaxed crystal, in RPBE."], "in_general": "The cell is strained slightly along each independent direction, its atoms are relaxed, and the elastic constants are read from the stresses, in the ground state's own method and magnetic order. The moduli are Hill's means for a dense polycrystal at 0 K. They say how a perfect crystal gives at first, and nothing of when it yields or breaks. Our DFT code, VASP or ABINIT gives the forces and stresses, and our own scripts fit the constants to them. Outside our DFT code they also relax the atoms, and they correct VASP's stress for its cutoff."}, "notes": ["Our DFT code strained the relaxed crystal, in RPBE."], "values": {"bulk_modulus_in_GPa": 54, "shear_modulus_in_GPa": 31, "Young's_modulus_in_GPa": 77}, "structure": {"cell": {"a": 6.017}, "sites": [["In", "4a", 0, 0, 0], ["P", "4c", 0.25, 0.25, 0.25]], "relaxed_in": "RPBE", "starting_structure": "a measured one from the Crystallography Open Database"}, "notes_on_the_results": {"notes": ["Elastic constants in GPa (atoms relaxed under strains of about 1%): C₁₁ = 81.5, C₁₂ = 40.8, C₄₄ = 40.1.", "A polycrystal, by Hill's mean: bulk modulus 54.4 GPa, shear modulus 30.6 GPa, Young's modulus 77.2 GPa, Poisson's ratio 0.26."]}, "run_times": {"this_calculation": ["Our DFT code, RPBE relaxation in a fixed cell for the elastic constants, 2 runs (2 atoms, 19×19×19 k-mesh, 3 steps): 24 to 41 s each on 16 vCPUs (Intel Xeon)."]}}